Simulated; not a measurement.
{"subject": "Diffusion of one Rh adatom on α-quartz SiO₂(0001) with 9.7 geminal silanols per nm²", "series": ["Adatoms on α-quartz SiO₂(0001) with 9.7 geminal silanols per nm², in which the adatom changes"], "substrate": "The cell has H₂₈O₈₄Si₃₅ and one adatom, in 12.88 × 12.88 Å at 120°, and is 24.8 Å high. The slab was cut from the bulk crystal, with five planes of Si. Its lowest layers are held at the bulk's places, and their cut bonds are capped with OH. Its top was annealed with the learned potential PET-MAD-S 1.6, and r²SCAN+rVV10 then chose among several forms. Its lattice constants are r²SCAN+rVV10's. The clean slab was relaxed in each semilocal method, also from one random shake, which found nothing lower by over 0.02 eV.", "method": {"r²SCAN+rVV10": "Plane-wave PAW in the DFT code, with a cutoff of 570 eV (the middle of a smooth one), 2 × 2 k-points centred on Γ, Gaussian smearing of 0.01 eV extrapolated to zero, and a dipole correction. Spin is collinear, with a free moment. Each site and saddle is converged to 0.03 eV/Å on DFT's own forces, and each saddle's DFT curvature along its path is negative or nearly zero, unless a doubt says otherwise. Forces had an SCF tolerance of 1e-6 eV an atom, which is looser than the default. Each energy had the default, and the program's search for lower electronic states.", "rev-vdW-DF2": "Converged in the same way in the same cell, with a cutoff of 510 eV. Its points began at r²SCAN+rVV10's, and it had no search of its own for other sites or paths.", "PBEsol": "Converged in the same way in the same cell, with a cutoff of 510 eV. Its points began at r²SCAN+rVV10's, and it had no search of its own for other sites or paths.", "HSE06+D3(BJ)": "Single points on r²SCAN+rVV10's structures, at 510 eV, with the search for lower electronic states. D3 has its published weights, under which its coefficients can jump along a path, so the barriers are HSE06's without it. Only each route's highest saddle was repeated.", "search": "The learned potential PET-MAD-S v1.6.0, corrected to this case's 309 r²SCAN+rVV10 points, proposed the structures. From 14 unlike places it found 39 sites and traced 74 paths between sites. Exchange with the surface's atoms isn't covered. Every energy here is DFT's, but which sites a saddle joins, and the stability of each point in other directions, rest on that corrected potential. Two uncorrected potentials also relaxed starts on and between the surface's caps. DFT tried 4 proposals of theirs, which gave no site under the lowest until then. Routes that stop at a minimum beneath the surface weren't sought.", "left_out": "The energies have no zero-point or thermal part, and no spin–orbit coupling. The cell is neutral, and the surface has no defects but those named."}, "known_errors": ["Against 87 measured barriers on flat faces, mostly of metals, r²SCAN+rVV10's median error is 26% (0.08 eV), more often too high than too low, which misses our mark of 20%. Between cases that share an adatom or a substrate and differ by over 0.1 eV, it has the right order in 169 of 186 pairs, with a mean error of 47% of the mean difference. The measurements have errors too, and those of different laboratories sometimes differ severalfold. Only 9 of them aren't on metals (Ge(001), Si(001), TiO2(110), graphene), and there the median error is 31% (0.09 eV), or 26% in PBEsol.", "Against 26 measured adsorption energies of metal atoms, nearly all on metals, r²SCAN+rVV10's median error is 26% (0.53 eV; always guessing the measured median gives 15%), and it binds too strongly in 21. That misses our mark of 10%.", "A harder search from other starts, begun on another potential, was made for 19 random cases of this sort (4 slower ones, on the less symmetric faces above all, had not ended, and may do worse). It changed 1 of 18 barriers by over 0.03 eV (+0.12 eV), and 3 more had a value in only one of the searches. Rearranged structures are only met by chance, and it met one over 0.1 eV below the usual search's lowest in 4 of those cases. In one its lowest site was 0.1 eV (3%) lower.", "Thicker or wider slabs of this sort weren't tried with an adatom."], "meanings": "An adsorption energy is from the clean slab and the free atom, and is negative where the atom binds. A barrier for hopping is the highest saddle on the lowest route that was found from the adatom's lowest site to a copy of it, less that site's energy. A structure counts as rearranged, and not as a site, if an atom of the slab has left its place, or if the adatom lies over 2 Å below where it would touch the slab from above (by covalent radii). The capping O isn't counted in that height, so a site may lie between the caps or under them. At a site no such O has come off the slab. Hydrogen isn't counted in that height, and at a site the hydrogens may have turned, and one may have left its atom, by up to 4.2 Å.", "doubts": ["Some of these results are doubtful; see the notes after them."], "energies_eV": {"barrier for hopping, in the easiest direction": {"r²SCAN+rVV10": 1.415, "rev-vdW-DF2": 1.422, "PBEsol": 1.446, "HSE06": 1.515}, "adsorption energy": {"r²SCAN+rVV10": -2.309, "rev-vdW-DF2": -2.41, "PBEsol": -2.845, "HSE06+D3(BJ)": -1.888}}, "not_found": ["r²SCAN+rVV10 has no barrier for hopping in any other direction, as its search was stopped before it had converged both the site and the saddle."], "agreement_between_methods": ["The barrier for hopping spans 0.100 eV among these 4 methods, or 7% of their mean size.", "The adsorption energy spans 0.957 eV among these 4 methods, or 40% of their mean size.", "They agree on the sign of each energy that more than one of them gives."], "rates_per_second": {"about": "At 25, 100, 250 and 400 °C, for crossing one copy of that saddle from the site that its barrier counts from, by transition-state theory with no tunnelling or recrossing. The prefactors haven't been checked against measurements, and an error of 0.1 eV in a barrier changes a rate 49-fold at 25 °C and 5.6-fold at 400 °C.", "hopping, in the easiest direction": {"prefactor": "6.2e12, 7.8e12, 1.1e13, 1.4e13 (assumed to be kT/h, so these rates may be tenfold off or more)", "r²SCAN+rVV10": "7.5e-12, 6.0e-7, 2.5e-1, 3.6e2", "rev-vdW-DF2": "5.7e-12, 4.8e-7, 2.2e-1, 3.2e2", "PBEsol": "2.2e-12, 2.3e-7, 1.3e-1, 2.1e2", "HSE06": "1.5e-13, 2.7e-8, 2.8e-2, 6.4e1", "fastest_over_slowest": "49, 22, 9.2, 5.6"}}, "routes_in_r²SCAN+rVV10": {"barrier for hopping, in the easiest direction": "On the corrected potential the route has 6 moves, of 0.4, 1.0, 0.3, 2.4, 1.8 and 0.3 Å, and advances by (-3.7, -3.2) Å. At its highest saddle it is mostly the surface's atoms that move."}, "sites_and_saddles_in_r²SCAN+rVV10": {"lowest site": {"nearest_neighbours_A": "1 H at 1.52, 1 O at 1.96, 1 O at 2.06", "height_over_the_clean_slab's_outermost_atom_A": 0.27, "most_displaced_atom_of_the_slab_but_any_H_that_keeps_its_bond": "H, by 1.69 Å, with its neighbours 1 Rh at 1.52 Å", "adatom's_Bader_charge_e": 0.61, "adatom's_Hirshfeld_moment_muB": 0.89, "cell's_moment_muB": 1.0, "highest_filled_and_lowest_empty_level_at_the_sampled_k_points_from_the_vacuum_eV": {"r²SCAN+rVV10": [-5.68, -4.16], "HSE06+D3(BJ)": [-6.42, -3.32]}, "atoms_around_the_adatom_A": "Rh 0.00 0.00 0.00; H 0.24 -1.21 0.89; O 1.90 0.35 -0.28; O -1.98 -0.41 -0.40; O -1.00 1.61 -1.70; H -2.20 -1.39 -0.44; H 2.14 1.88 -0.36; Si -2.41 0.91 -1.28; Si 2.61 -0.72 -1.26; O 1.62 -1.11 -2.51; O 0.02 -3.02 -1.77; O -2.24 -2.97 -0.38; O 2.38 2.85 -0.45; Si 0.52 -2.16 -3.04; O -3.28 1.91 -0.34; O 3.30 -2.00 -0.54; Si -0.47 2.48 -2.99; H 2.84 -2.83 -0.33; O -0.79 -1.49 -3.72; O -3.18 0.56 -2.64"}, "saddle of the hop in the easiest direction": {"energy_over_the_lowest_site_eV": 1.415, "nearest_neighbours_A": "1 H at 1.63, 1 H at 1.65, 1 O at 2.01, 1 O at 2.15, 1 O at 2.25, 1 O at 2.31, 1 Si at 2.87", "height_over_the_clean_slab's_outermost_atom_A": 0.15, "most_displaced_atom_of_the_slab_but_any_H_that_keeps_its_bond": "H, by 2.13 Å, with its neighbours 1 H at 0.94, 1 Rh at 1.63 Å", "adatom's_Bader_charge_e": 0.92, "adatom's_Hirshfeld_moment_muB": 0.76, "cell's_moment_muB": 1.0, "highest_filled_and_lowest_empty_level_at_the_sampled_k_points_from_the_vacuum_eV": {"r²SCAN+rVV10": [-5.98, -4.04], "HSE06+D3(BJ)": [-6.78, -3.47]}, "adatom's_rough_share_of_the_motion_along_the_path": 0.02, "atoms_around_the_adatom_A": "Rh 0.00 0.00 0.00; H 0.55 0.00 1.54; H 1.02 -0.69 1.11; O 1.43 1.36 -0.38; O -1.27 0.44 -1.68; O 1.31 -1.83 0.12; O -1.81 -1.43 -0.17; Si -2.60 -0.39 -1.15; H -1.92 -2.41 -0.11; Si 1.04 2.72 -1.12; Si 2.20 -2.20 -1.13; Si -0.83 1.33 -3.01; O 0.14 2.48 -2.47; O -3.57 0.55 -0.26; O 1.25 -2.42 -2.46; H -0.75 3.60 -0.15; O 0.20 3.78 -0.20; H -3.13 2.22 -0.24; O 3.34 -1.13 -1.62; O -2.67 3.05 -0.47; O -0.09 0.37 -4.08"}, "other site 1": {"energy_over_the_lowest_site_eV": 0.267, "nearest_neighbours_A": "1 H at 1.53, 1 O at 2.06", "height_over_the_clean_slab's_outermost_atom_A": 0.37, "most_displaced_atom_of_the_slab_but_any_H_that_keeps_its_bond": "H, by 2.64 Å, with its neighbours 1 Rh at 1.53 Å", "adatom's_Bader_charge_e": 0.68, "adatom's_Hirshfeld_moment_muB": 0.92, "cell's_moment_muB": 1.0, "highest_filled_and_lowest_empty_level_at_the_sampled_k_points_from_the_vacuum_eV": {"r²SCAN+rVV10": [-5.31, -3.61]}, "atoms_around_the_adatom_A": "Rh 0.00 0.00 0.00; H 1.06 -0.87 0.67; O 1.43 1.45 -0.27; O -1.64 -1.53 -0.08; O -1.91 1.06 -0.74; O 0.03 -1.61 -1.99; H -2.58 0.38 -0.63; Si 2.40 0.75 -1.33; H -1.95 -1.97 0.71; Si -1.13 -2.52 -1.34; O 1.54 0.39 -2.70; H 2.91 -1.31 -0.46; Si 0.46 -0.65 -3.24; O 3.33 -0.51 -0.82; H 1.56 -3.33 -0.27; Si -2.38 2.45 -1.46; H 1.71 3.32 -0.43; O -1.02 3.19 -1.90; O -0.44 -3.82 -0.69; O -0.89 0.02 -3.82; O 2.51 -3.14 -0.30"}, "other site 2": {"energy_over_the_lowest_site_eV": 0.695, "nearest_neighbours_A": "1 H at 1.53, 1 O at 2.07", "height_over_the_clean_slab's_outermost_atom_A": 0.4, "most_displaced_atom_of_the_slab_but_any_H_that_keeps_its_bond": "H, by 3.95 Å, with its neighbours 1 Rh at 1.53 Å", "adatom's_Bader_charge_e": 0.65, "adatom's_Hirshfeld_moment_muB": 0.89, "cell's_moment_muB": 1.0, "highest_filled_and_lowest_empty_level_at_the_sampled_k_points_from_the_vacuum_eV": {"r²SCAN+rVV10": [-5.37, -3.38]}, "atoms_around_the_adatom_A": "Rh 0.00 0.00 0.00; H -0.21 0.51 1.42; O -1.64 -1.27 -0.10; O 1.62 1.49 -0.20; O -1.81 1.23 -0.78; O 0.10 -1.36 -2.00; H -2.34 0.43 -0.60; H 2.05 1.52 0.66; Si -1.13 -2.21 -1.27; Si 2.54 0.84 -1.45; O 1.52 0.68 -2.68; H 2.92 -1.28 -0.61; Si 0.46 -0.43 -3.26; O 3.35 -0.42 -0.86; H 1.53 -3.12 -0.44; O -0.30 -3.54 -0.81; Si -2.30 2.61 -1.47; O 2.49 -2.91 -0.42; O -0.87 0.26 -3.85; O -0.95 3.38 -1.92; H 1.60 3.67 -0.47; O -2.22 -2.53 -2.45"}, "other site 3": {"energy_over_the_lowest_site_eV": 0.742, "nearest_neighbours_A": "1 H at 1.51, 1 O at 2.14, 1 O at 2.28, 1 O at 2.31, 1 O at 2.54, 1 H at 2.54, 1 Si at 2.61", "height_over_the_clean_slab's_outermost_atom_A": 0.33, "most_displaced_atom_of_the_slab_but_any_H_that_keeps_its_bond": "H, by 1.61 Å, with its neighbours 1 Rh at 1.51 Å", "adatom's_Bader_charge_e": 0.63, "adatom's_Hirshfeld_moment_muB": 0.87, "cell's_moment_muB": 1.0, "highest_filled_and_lowest_empty_level_at_the_sampled_k_points_from_the_vacuum_eV": {"r²SCAN+rVV10": [-5.59, -3.34]}, "atoms_around_the_adatom_A": "Rh 0.00 0.00 0.00; H 0.12 0.83 1.25; O -2.00 0.65 -0.44; O 2.19 -0.63 -0.18; O 1.31 1.70 -0.83; O -0.24 -1.80 -1.78; H -2.49 -0.20 -0.47; Si 2.15 0.50 -1.39; H 2.30 -1.60 -0.32; O 1.49 -0.13 -2.76; O -2.46 -2.01 -0.38; Si 0.33 -1.15 -3.17; Si -2.47 1.99 -1.29; Si -1.44 -2.82 -1.36; O -1.16 2.78 -1.75; H 1.79 3.00 -0.53; H 1.30 -3.64 -0.38; O -0.94 -0.46 -3.87; O 2.25 -3.40 -0.42; H -3.40 -2.28 -0.36; O -0.65 -4.04 -0.66"}}, "clean_surface": {"band_edges_on_a_Γ_centred_3x3_mesh_from_the_vacuum_eV": {"r²SCAN+rVV10": [-8.37, -1.91], "HSE06+D3(BJ)": [-9.29, -1.64]}, "the_same_at_the_k_points_of_the_adatom's_runs,_which_can_miss_the_edges": {"r²SCAN+rVV10": [-8.36, -1.91], "HSE06+D3(BJ)": [-9.28, -1.64]}}, "free_atom": {"moment_muB": {"r²SCAN+rVV10": 3.0, "rev-vdW-DF2": 3.0, "PBEsol": 3.0, "HSE06+D3(BJ)": 3.0}}, "notes_on_the_results": {"doubts": ["The search in r²SCAN+rVV10 ended with a site or path that DFT hadn't converged and that might change a barrier.", "The search in r²SCAN+rVV10 stopped at its limit of paths or time, with rival routes untraced, so a barrier may be too high, and the direction that is called the easiest is only the easiest that was found.", "r²SCAN+rVV10 converged on a lower saddle than the one given, which the search's last paths don't include, so it may have missed a lower route.", "At the lowest site one O–H bond has gone from 0.97 to 2.56 Å, with that H 1.52 Å from the adatom. So the adsorption energy includes a partial or whole reaction with the surface, and a hop may break and remake such bonds. Routes on which the atom carries that H away weren't counted, and may be far easier."]}, "run_times": ["r²SCAN+rVV10 relaxation of a clean slab (147 atoms): 150 s on 16 vCPUs (AMD EPYC).", "search for sites and paths on the learned potential PET-MAD-S v1.6.0 (148 atoms): 8,970 s on 16 vCPUs (Intel Xeon).", "r²SCAN+rVV10 single points that steer the search in the DFT code, 24 runs (148 atoms): 211 to 971 s each on 16 vCPUs (AMD EPYC, AMD EPYC 9755, Intel Xeon, Intel Xeon 6975P-C).", "search for sites and paths on the learned potential PET-MAD-S v1.6.0, corrected to the DFT points so far, 8 runs (148 atoms): 13,740 to 21,642 s each on 16 vCPUs (AMD EPYC, Intel Xeon).", "r²SCAN+rVV10 points that settle a minimum, and its search for lower states, in the DFT code (148 atoms): 760 s on 16 vCPUs (Intel Xeon).", "r²SCAN+rVV10 points that settle a saddle, and its search for lower states, in the DFT code, 3 runs (148 atoms): 497 to 1,279 s each on 16 vCPUs (AMD EPYC, Intel Xeon).", "r²SCAN+rVV10 single points that steer the search in the DFT code, 51 runs (148 atoms): 14 to 44 s each on one H100.", "r²SCAN+rVV10 points that settle a minimum, and its search for lower states, in the DFT code, 10 runs (148 atoms): 57 to 134 s each on one H100.", "r²SCAN+rVV10 points that settle a saddle, and its search for lower states, in the DFT code, 18 runs (148 atoms): 40 to 135 s each on one H100.", "search for sites between the caps, on the learned potential PET-MAD-S v1.6.0 (148 atoms): 127 s on 16 vCPUs (Intel Xeon).", "search for sites between the caps, on the learned potential PET-OMat-S v1.0.0 (148 atoms): 125 s on 16 vCPUs (Intel Xeon).", "r²SCAN+rVV10 single point of a clean slab, with the search for lower states, in the DFT code (147 atoms): 100 s on 16 vCPUs (AMD EPYC).", "r²SCAN+rVV10 states of a free atom in the DFT code (1 atoms): 56 s on 8 vCPUs (AMD EPYC).", "r²SCAN+rVV10 single point of a clean slab, for its band edges, in the DFT code (147 atoms): 8 s on one H200.", "rev-vdW-DF2 relaxation of a clean slab, 2 runs (147 atoms): 79 to 175 s each on 16 vCPUs (AMD EPYC).", "rev-vdW-DF2 points that settle a minimum, and its search for lower states, in the DFT code, 3 runs (148 atoms): 48 to 67 s each on one H100.", "PBEsol relaxation of a clean slab, 2 runs (147 atoms): 68 to 172 s each on 16 vCPUs (AMD EPYC).", "PBEsol points that settle a minimum, and its search for lower states, in the DFT code, 3 runs (148 atoms): 53 to 97 s each on one H100.", "rev-vdW-DF2 single point of a clean slab, with the search for lower states, in the DFT code (147 atoms): 112 s on 16 vCPUs (AMD EPYC).", "rev-vdW-DF2 states of a free atom in the DFT code (1 atoms): 38 s on 8 vCPUs (AMD EPYC).", "rev-vdW-DF2 points that settle a saddle, and its search for lower states, in the DFT code, 2 runs (148 atoms): 65 to 90 s each on one H100.", "PBEsol single point of a clean slab, with the search for lower states, in the DFT code (147 atoms): 172 s on 16 vCPUs (AMD EPYC).", "PBEsol states of a free atom in the DFT code (1 atoms): 18 s on 8 vCPUs (AMD EPYC).", "PBEsol points that settle a saddle, and its search for lower states, in the DFT code, 2 runs (148 atoms): 85 to 110 s each on one H100.", "HSE06+D3(BJ) single point of a clean slab, with the search for lower states, in the DFT code (147 atoms): 44 s on one H100.", "HSE06+D3(BJ) states of a free atom in the DFT code (1 atoms): 57 s on 8 vCPUs (AMD EPYC).", "HSE06+D3(BJ) single point of a clean slab, for its band edges, in the DFT code (147 atoms): 13 s on one H100.", "HSE06+D3(BJ) single points, with the search for lower states, in the DFT code (148 atoms): 112 s on one H100."]}